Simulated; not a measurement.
{"property": "migration barrier, by several methods", "host": "Y2O3", "host_structure": "bixbyite", "defect": "interstitial Si", "charge": 0, "unpaired_electrons": 0, "definition": "The highest point of the lowest path that was found on which the guest can travel without end in at least one direction, counted from the defect's lowest form (a form is a relaxed local minimum), at a fixed charge and spin. As for diffusion in equilibrium, the path needn't pass through that form, though a guest that starts there has to get out of it first. The guest may take a host atom's site while that atom stays beside it (within 3.3 Å for the lowest form, unless the path has a lower one, and about 4.7 Å on the way, or 0.3 Å more in the larger cell). It leaves out the energy to form the defect, and any trapping at others. That path is r²SCAN's, for travel in all three dimensions. A rough first look in r²SCAN tried the charges +4, +2 and 0. This one was taken as the lowest of those over part of the gap. It needn't be the stable one at a given Fermi level.", "in_every_method": "The structures are r²SCAN's, in fixed supercells on the host's r²SCAN lattice, and the other methods' values are at those. A method shares the doubts of those that it builds on. There is no zero-point, thermal or spin–orbit term, and the two functionals have no added dispersion term. The values are for supercells with no spin polarisation, and a state with opposite moments on two parts of the defect can be lower.", "check_against_measurements": "The only measured barriers of interstitials in oxides were of H, Li and He in TiO₂, SnO₂ and In₂O₃. The methods agreed far better with each other than with those. The search can miss a lower form or path, which no later method would mend, and a measured barrier can include trapping or be along a harder direction.", "methods": [{"method": "r²SCAN", "program": "dft", "how": "Plane-wave PAW DFT, on the host's r²SCAN lattice, with the supercell fixed and all atoms free. Forms were relaxed from many starts and joined by climbing-image elastic bands, in r²SCAN at 420 eV, in 80 sites with one mean-value k-point. The search then went on from its low forms and hops in 320 sites with the Γ point. In all it took 118 relaxations and 76 bands in r²SCAN. r²SCAN's barrier is from single points on the deciding structures, at 520 eV with one mean-value k-point. Those runs were made earlier, and aren't among the times below.", "known_error": "It missed 5 measured barriers in oxides by 0.42 eV on average (at worst 1.16 too low).", "barrier_eV": 1.48}, {"method": "HSE06", "program": "dft", "how": "r²SCAN's value, plus the change from r²SCAN to HSE06 in self-consistent single points, in 80 sites at 520 eV with one mean-value k-point.", "known_error": "It missed 5 measured barriers in oxides by 0.44 eV on average (at worst 1.17 too low).", "barrier_eV": 1.48}, {"method": "RPA+ on r²SCAN's orbitals", "program": "dft", "how": "r²SCAN's value, plus the change from r²SCAN to exact exchange with random-phase correlation and a local short-range correction, evaluated once on r²SCAN's orbitals. That is for the whole cell of 80 sites at 500 eV, without the cores' correlation, at the one k-point (½, ½, 0).", "known_error": "It missed 5 measured barriers in oxides by 0.47 eV on average (at worst 1.16 too low). Another k-point moved its change by up to 0.24 eV in a test with a small gap, and by 0.03 or less in four others.", "barrier_eV": 1.5, "each_run_with_its_scf": ["17.0 minutes on 32 vCPUs, with 19 GiB", "36.8 minutes on 32 vCPUs, with 18 GiB"]}, {"method": "RPA+ on HSE06's orbitals", "program": "dft", "how": "HSE06's value, plus the change from HSE06 to exact exchange with random-phase correlation and a local short-range correction, evaluated once on HSE06's orbitals. That is for the whole cell of 80 sites at 500 eV, without the cores' correlation, at the one k-point (½, ½, 0).", "known_error": "It missed 5 measured barriers in oxides by 0.47 eV on average (at worst 1.16 too low). Other k-points moved its change by up to 0.05 eV in five hops in Si and Ge.", "barrier_eV": 1.51, "each_run_with_its_scf": ["20.3 minutes on 32 vCPUs, with 22 GiB", "21.5 minutes on 32 vCPUs, with 22 GiB"]}, {"method": "CCSD(T) embedded in RPA+", "program": "dft", "how": "The value in RPA+ on HSE06's orbitals, plus the change when coupled cluster with singles, doubles and perturbative triples replaces it for 60 electrons on and around 1 Si, 4 O and 3 Y, in the same cell and at the same k-point. It keeps about 8 to 11 virtual natural orbitals for each occupied one, with an MP2 correction for more. The rest of the crystal stays in RPA+.", "known_error": "It missed 5 measured barriers in oxides by 0.46 eV on average (at worst 1.13 too low). A larger region or more virtual orbitals moved it by up to 0.03 eV in five simple closed-shell hops.", "barrier_eV": 1.54, "each_run_with_its_scf_and_rpa": ["50.6 minutes on 32 vCPUs, with 37 GiB", "50.4 minutes on 32 vCPUs, with 37 GiB"]}], "warnings_in_those_runs": {"correlation_precision": "With these settings, the correlated method runs partly below double precision."}, "structures": {"about": "r²SCAN's places in the smaller cell, in Å, of the atoms near the change, at the minimum and then at the saddle, where like atoms are paired by nearness. The saddle needn't lie beside the minimum, so the arrows needn't show a single hop, and an atom's periodic image may be nearer to the guest than the place that is shown. A star marks CCSD(T)'s region.", "unit_cell_ang": [[10.609, 0.0, 0.0], [0.0, 10.609, 0.0], [0.0, 0.0, 10.609]], "supercell_ang": [[0.0, 10.609, 0.0], [10.609, 0.0, 0.0], [0.0, 0.0, -10.609]], "atoms": ["Si* 0.00 0.00 0.00 → 2.37 1.00 -0.16", "O* 0.21 0.83 -1.49 → 0.54 0.78 -1.57", "O* -1.41 0.72 0.73 → -1.33 0.54 1.04", "O* 3.55 0.60 -1.65 → 3.37 0.33 -1.50", "O* 3.68 0.15 1.20 → 3.66 0.20 1.09", "Y* 2.55 -1.00 -0.29 → 2.61 -1.52 -0.23", "Y* -0.24 2.60 -0.07 → -0.25 2.18 -0.07", "Y* -0.11 -0.93 2.61 → -0.20 -0.82 2.48", "Y 5.05 1.45 -0.10 → 5.15 1.53 -0.03", "Y 2.00 1.82 -2.75 → 1.95 1.88 -2.83", "O 1.46 -2.10 1.28 → 1.22 -2.10 1.27", "Y 2.68 1.75 2.48 → 2.73 1.85 2.59", "Y -0.32 -0.93 -2.80 → -0.21 -0.85 -2.76", "O 1.15 3.13 1.60 → 1.12 3.05 1.65", "Y -2.95 -0.90 0.18 → -2.91 -0.86 0.22", "Y -0.23 -3.08 -0.10 → -0.30 -3.23 -0.08", "O 4.01 3.06 1.05 → 4.17 3.10 1.21", "O -1.91 -1.98 -1.48 → -1.73 -1.89 -1.38", "O 1.29 3.52 -1.39 → 1.12 3.59 -1.40", "O 1.18 -2.33 -1.75 → 1.17 -2.41 -1.64", "O -1.62 -2.31 1.54 → -1.65 -2.33 1.49"]}, "run_times": ["r²SCAN single point, in the DFT code, 2 runs (81 atoms): 10 to 12 s each on 16 vCPUs (AMD EPYC).", "HSE06 single point, in the DFT code, 2 runs (81 atoms): 50 to 64 s each on 16 vCPUs (AMD EPYC).", "RPA+ single point on r²SCAN's orbitals, in the DFT code, 2 runs (81 atoms): 1,022 to 2,210 s each on 32 vCPUs (AMD EPYC).", "RPA+ single point on HSE06's orbitals, in the DFT code, 2 runs (81 atoms): 1,218 to 1,290 s each on 32 vCPUs (AMD EPYC).", "CCSD(T) within RPA+ single point on HSE06's orbitals, in the DFT code, 2 runs (81 atoms): 3,028 to 3,037 s each on 32 vCPUs (AMD EPYC)."]}